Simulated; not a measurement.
{"formula": "Ag2HgSnS4", "space_group": "I-42m", "property": "refractive index and optical absorption", "method": {"name": "r²SCAN+rVV10 by independent particles, moved to HSE06's gap, without excitons, local fields, phonons or spin–orbit coupling", "program": "dft", "known_error": "In our tests on 54 crystals with direct gaps over 1.2 eV, it missed the refractive index measured below the gap by 3% on average, while Abbe numbers were about a quarter too high, and absorption near the edge was often only half the measured."}, "notes": ["The onsets share the error of HSE06's gap. In our tests on 80 compounds of Cu or Ag, HSE06 missed the measured gap by 0.35 eV on average, and was usually too narrow.", "The remaining notes are on the crystal's structure and ground state.", "The ground state's two gaps alone don't show whether spin–orbit coupling has inverted the bands.", "r²SCAN+rVV10 puts Cu's and Ag's filled d levels too high, so such a compound's gap is typically 0.6 to 1.1 eV too narrow, and can close."], "caution": "Some of these results are doubtful; see the notes after them.", "values": {"refractive_index_at_long_wavelengths": 2.75, "electronic_permittivity": 7.56, "refractive_index_at_589_nm": 2.79, "refractive_index_at_589_nm_by_polarisation": {"across c": 2.73, "along c": 2.92}, "birefringence_at_long_wavelengths": 0.041, "birefringence_at_589_nm": 0.188, "abbe_number": null, "onset_of_direct_absorption_at_1_per_μm_eV": 0.97, "onset_above_band_gap_eV": 0.01, "onset_of_direct_absorption_at_10_per_μm_eV": 2.26, "direct_absorption_at_589_nm_per_μm": 8.9, "efficiency_of_an_ideal_solar_cell_0.5_μm_thick_by_direct_absorption_percent": 30.2}, "structure": {"cell": {"a": 5.721, "c": 11.885}, "sites": [["Ag", "4d", 0, 0.5, 0.25], ["Hg", "2a", 0, 0, 0], ["Sn", "2b", 0, 0, 0.5], ["S", "8i", 0.2385, 0.2385, 0.3772]], "relaxed_in": "r²SCAN+rVV10", "starting_structure": "a calculated one from the Alexandria database"}, "ground_state": {"method": "r²SCAN+rVV10", "program": "dft", "energy_above_hull_meV_per_atom": 21, "magnetic_order": "none"}, "notes_on_the_results": {"notes": ["Every transition is moved up by 0.68 eV, which makes the least direct gap 0.95 eV, as in HSE06. That is also its band gap.", "The transition across r²SCAN+rVV10's least direct gap, at Γ, is allowed: its Kane energy 2|p|²/m is 2.9 eV, as a mean over polarisations (4.4 across c and 0.00 along c). That is summed over the 2 transitions within about 0.03 eV of the lowest.", "Some polarisation reaches 1 per μm at 0.96 eV, and at 1.19 eV all of them do, a spread of 0.23 eV. By axis, it is first reached at 0.96 eV across c and 1.19 eV along c.", "Up to 8 eV, the mean ε₂, smoothed, has peaks of 4.0 at 3.0 eV and 7.0 at 5.8 eV.", "Light of 589 nm lies above the direct gap, so the index there is the real part of a complex one, which we haven't tested and which can change fast with the wavelength. The mean index rises by 0.1230 from 656 to 486 nm, for an Abbe number of 14.6, which doesn't count, since the crystal absorbs at or near those wavelengths.", "Sunlight (AM1.5G) offers 50.8 mA/cm² above the band gap of 0.95 eV, of which a film 500 nm thick on a mirror, with no reflection at its front, absorbs 49.2. With only the radiative loss of a perfect absorber with that gap, a film's efficiency would be 30.2%. That is as uncertain as the absorption near the edge.", "The shift exceeds the gap that it corrects, so the strength of the absorption near the edge is uncertain. If p, d or f levels of Hg form a band edge, spin–orbit coupling mixes them, which can shrink the spread between polarisations."]}, "run_times": {"this_property": ["HSE06 single point with band energies, 2 runs (8 atoms, 75 k-points): 28 s (bands at 2 k-points) and 38 s (bands at 3 k-points) on 16 vCPUs (AMD EPYC).", "HSE06 single point (8 atoms, 75 k-points): 20 s on 16 vCPUs (AMD EPYC).", "r²SCAN+rVV10 single point with independent-particle optics, 2 runs (8 atoms, 200 k-points): 21 s (1 k-point for the optics, 11 empty bands) and 2.6 min (37 empty bands) on 4 vCPUs (AMD EPYC).", "Together these used 35 vCPU-minutes."]}}